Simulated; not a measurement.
{"formula": "YSc2PtAu2In3", "space_group": "Amm2", "property": "Bader charges", "method": {"name": "r²SCAN, with Bader's analysis of the density", "program": "our DFT code", "known_error": "In our tests on over 100 crystals, our DFT code's and VASP's mean charges of an element differed by 0.01 e in the median, and by about 0.3 e at most, in perchlorates, where our DFT code's match a calculation with all the electrons."}, "notes": ["A Bader charge is not an oxidation state: in a salt it's usually smaller, and in an alloy it also counts how the atoms share the space.", "Our own script averages the atoms' charges, and gives any maximum of the density on a bond between two like atoms of a non-metal or metalloid to those atoms.", "Electrons between the atoms, as in an electride, count as an atom's unless the density has a maximum there.", "The values leave out spin–orbit coupling."], "values": {"mean_charges_e": {"Y": 1.73, "Sc": 1.63, "Pt": -1.66, "Au": -1.79, "In": 0.09}, "mean_basin_volumes_Å3": {"Y": 15.3, "Sc": 12.1, "Pt": 25.3, "Au": 29.6, "In": 21.5}}, "structure": {"cell": {"a": 3.756, "b": 13.209, "c": 7.585}, "sites": [["Y", "2a", 0, 0, 0], ["Sc", "4d", 0, 0.1979, 0.4032], ["Pt", "2a", 0, 0, 0.5969], ["Au", "4e", 0.5, 0.1703, 0.1023], ["In", "2b", 0.5, 0, 0.3395], ["In", "4e", 0.5, 0.133, 0.7299]], "relaxed_in": "r²SCAN", "starting_structure": "a calculated one from the Open Quantum Materials Database"}, "ground_state": {"method": "r²SCAN", "program": "our DFT code", "energy_above_hull_meV_per_atom": 8, "magnetic_order": "none"}, "run_times": {"this_property": ["Our DFT code, r²SCAN single point with Bader charges (9 atoms, 480 k-points): 55 s on 4 vCPUs (AMD EPYC)."]}}